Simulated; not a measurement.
{"formula": "Sr3CuNb2O9", "space_group": "C2/m", "property": "orbital make-up of the electronic states", "method": {"name": "r²SCAN+U (U = 3 eV on Cu), with Löwdin's projections of the states", "program": "our DFT code", "known_error": "In our tests on eleven compounds of Cr to Ni, VASP's U, which acts on other orbitals than our DFT code's, gave the d states 1 to 9 points more of the valence edge, in one made the lowest empty state another band's, and moved the d states' centre up by up to 0.4 eV and the anion's p down by up to 0.6 in the five where those were compared, while another choice of orbitals often changes a share by 10 to 60% of itself."}, "notes": ["Our DFT code projects the states on free atoms' orbitals, made orthogonal by Löwdin's method, and our own script averages over energy, so counts and shares are approximate.", "A shell's centre is the mean energy of the middle 80% of its filled states, over all its element's atoms, and its marks are the means around their 10% and 90% points. Its count includes its share of the bonds, so a formally empty shell has one too.", "What a shell has below the lowest energy that is counted, as in the 2s bands of N, O and F, is left out, so its count can be short.", "Energies are from the valence-band top, and states are counted down to −12 eV. A shell may have gaps between its marks, so its centre is a mean and needn't be a level. Weight in a distant band can pull a mark far out, and the centre too.", "The U lowers the filled states of the shell that it acts on and raises the empty ones, so these figures depend on its size.", "The shares of the highest filled and the lowest empty state are means over any states that are degenerate with them. Those within 0.3 eV can differ, since a flatter band nearby can outweigh that state.", "The rest of the states lies in shells that aren't named, such as most elements' outer s, or in no orbital, as between the atoms. Most metals' empty p shells aren't projected on, so their neighbours' counts and shares take in part of that weight.", "The empty d shell of Sr is projected on for the shares, and not for the counts.", "The d shell of Sr is wide enough to take in part of the neighbours' states, so its weight in the filled states can be too high.", "The remaining notes are on the crystal's structure and ground state.", "In our tests on ten oxides and oxychlorides of divalent Cu, the gap in r²SCAN with a U missed measured ones by 0.4 eV on average, and was from 1.0 too narrow to 0.4 too wide.", "r²SCAN+U can choose the wrong magnetic order, or give one to a crystal that really has none."], "caution": "The crystal's structure or ground state is in some doubt; see the notes after the results.", "structure": {"cell": {"a": 10.012, "b": 5.56, "c": 6.984, "beta": 93.34}, "sites": [["Sr", "2a", 0, 0, 0], ["Sr", "4i", 0.332, 0, 0.6707], ["Cu", "2c", 0, 0, 0.5], ["Nb", "4i", 0.3419, 0, 0.1803], ["O", "2b", 0, 0.5, 0], ["O", "4e", 0.25, 0.25, 0], ["O", "4i", 0.1974, 0, 0.3429], ["O", "8j", 0.0645, 0.247, 0.6826]], "relaxed_in": "r²SCAN+U (U = 3 eV on Cu)", "starting_structure": "a calculated one from the Materials Project"}, "values": {"filled_shells": {"Cu 3d": {"electrons_per_atom": 9.1, "centre_eV": -3.19, "lower_mark_eV": -5.2, "upper_mark_eV": -0.8}, "Nb 4d": {"electrons_per_atom": 2.6, "centre_eV": -3.97, "lower_mark_eV": -5.1, "upper_mark_eV": -2.4}, "O 2p": {"electrons_per_atom": 5.1, "centre_eV": -2.46, "lower_mark_eV": -4.7, "upper_mark_eV": -0.8}}, "shares_within_0.3_eV_of_the_valence_band_top_percent": {"O 2p": 63, "Cu 3d": 30, "Nb 4d": 2, "the rest": 5}, "shares_within_0.3_eV_of_the_conduction_band_bottom_percent": {"Cu 3d": 65, "O 2p": 20, "Nb 4d": 8, "the rest": 6}, "shares_of_the_highest_filled_state_percent": {"O 2p": 61, "Cu 3d": 34, "Nb 4d": 1, "the rest": 4}, "shares_of_the_lowest_empty_state_percent": {"Cu 3d": 65, "O 2p": 17, "Nb 4d": 10, "Sr 4d": 1, "the rest": 7}}, "ground_state": {"method": "r²SCAN+U", "program": "our DFT code", "energy_above_hull_meV_per_atom": 8, "magnetic_order": "antiferromagnetic"}, "notes_on_the_results": {"notes": ["The remaining notes are on the crystal's structure and ground state.", "The electrons with a U may settle in several states, and this is the lowest that a search found in this cell."]}, "run_times": {"this_property": ["Our DFT code, r²SCAN+U single point with density of states, 2 runs (30 atoms, 60 k-points, 480-point k-mesh for the density of states, spin-polarised): 3.6 to 4.3 min each on 16 vCPUs (AMD EPYC).", "Of these, the runs added for the analysis of the shells (methods run: r²SCAN+U) used 69 vCPU-minutes.", "Of these, the runs added for the analysis of the band edges (methods run: r²SCAN+U) used 57 vCPU-minutes.", "A calculation may also rest on runs that weren't added for it."]}}